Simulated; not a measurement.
{"formula": "V6MnGa", "space_group": "Amm2", "property": "Bader charges", "method": {"name": "r²SCAN, with Bader's analysis of the density", "program": "our DFT code", "known_error": "In our tests on over 100 crystals, our DFT code's and VASP's mean charges of an element differed by 0.01 e in the median, and by about 0.3 e at most, in perchlorates, where our DFT code's match a calculation with all the electrons."}, "notes": ["Sites are numbered by element in the order of the structure's list, and are given only where an element's atoms differ by 0.05 e or more.", "A Bader charge is not an oxidation state: in a salt it's usually smaller, and in an alloy it also counts how the atoms share the space.", "Our own script averages the atoms' charges, and gives any maximum of the density on a bond between two like atoms of a non-metal or metalloid to those atoms.", "Electrons between the atoms, as in an electride, count as an atom's unless the density has a maximum there.", "The remaining notes are on the crystal's structure and ground state.", "r²SCAN can give a metal moments that are too large, or that the real one lacks, and can choose the wrong order."], "caution": "The crystal's structure or ground state is in some doubt; see the notes after the results.", "values": {"mean_charges_e": {"V": 0.31, "Mn": -0.8, "Ga": -1.03}, "charges_of_unlike_sites_e": {"V1": 0.2, "V2": 0.08, "V3": 0.37, "V4": 0.4}, "mean_basin_volumes_Å3": {"V": 12.2, "Mn": 15.2, "Ga": 16.6}}, "structure": {"cell": {"a": 4.175, "b": 5.94, "c": 8.487}, "sites": [["V", "2a", 0, 0, 0], ["V", "2b", 0.5, 0, 0.2566], ["V", "4d", 0, 0.2356, 0.2541], ["V", "4e", 0.5, 0.247, 0.5073], ["Mn", "2a", 0, 0, 0.5111], ["Ga", "2b", 0.5, 0, 0.7607]], "relaxed_in": "r²SCAN", "starting_structure": "a calculated one from the Alexandria database"}, "ground_state": {"method": "r²SCAN", "program": "our DFT code", "energy_above_hull_meV_per_atom": 86, "magnetic_order": "ferrimagnetic"}, "notes_on_the_results": {"notes": ["The remaining notes are on the crystal's structure and ground state.", "Another structure of this formula, one from OQMD in space group Pm-3, lies 59 meV per atom below the crystal."]}, "run_times": {"this_property": ["Our DFT code, r²SCAN single point with Bader charges (8 atoms, 864 k-points, spin-polarised): 45 s on 16 vCPUs (AMD EPYC)."]}}